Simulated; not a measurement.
{"formula": "Ir3PtGe4", "space_group": "Pm", "property": "relaxed structure and formation energy", "method": {"name": "r²SCAN", "program": "our DFT code", "known_error": "On alloys and other crystals with few anions or none in our tests, it missed measured formation enthalpies by 0.05 eV per atom and volumes by 1.5% on average. Its competing phases and elements may have used any of our builds. Put on one zero, their energies agreed within 0.13 meV per atom in nine of ten, but about one magnetic run in fifty ended in another state."}, "notes": ["A learned potential took the relaxation's first steps, and DFT finished it. No distortion of lower symmetry was looked for, except any that an order of spins or orbitals brings, so the crystal may be unstable against one.", "The values with spin–orbit coupling rest on a further run, with no atom moved. All the others leave it out. In our tests on six compounds, our DFT code and VASP differed by 0.01 eV per atom on average in the coupling's effect on the formation energy.", "The hull is built from a list of measured and predicted phases of these elements, in the same method. Most of those were relaxed by a learned potential and then loosely by DFT, which in a few left the potential's cell as it was.", "In our tests the cohesive energies of 22 transition metals missed by 0.4 eV per atom on average, and a compound carries its elements' errors in proportion.", "The states at the Fermi level are averaged over about 0.1 eV.", "A label such as Ir1 counts that element's sites, in the structure's order.", "The formation energy is relative to fcc Ir, fcc Pt and diamond Ge.", "Our list of phases has no other structure of this formula, so none was compared."], "structure": {"cell": {"a": 5.572, "b": 3.597, "c": 6.293, "beta": 90.3}, "sites": [["Ir", "1a", 0, 0, 0], ["Ir", "1a", 0.5003, 0, 0.086], ["Ir", "1b", -0.0032, 0.5, 0.5906], ["Pt", "1b", 0.4982, 0.5, 0.4994], ["Ge", "1a", 0.3033, 0, 0.7192], ["Ge", "1a", 0.8184, 0, 0.3689], ["Ge", "1b", 0.1861, 0.5, 0.2139], ["Ge", "1b", 0.696, 0.5, 0.8794]], "relaxed_in": "r²SCAN", "before_relaxation": {"source": "a calculated one from the Open Quantum Materials Database", "space_group": "Pm", "cell": {"a": 5.631, "b": 3.57, "c": 6.392, "beta": 90.28}, "sites": [["Ir", "1a", 0, 0, 0], ["Ir", "1a", 0.5002, 0, 0.0881], ["Ir", "1b", 0.0015, 0.5, 0.5921], ["Pt", "1b", 0.5032, 0.5, 0.5], ["Ge", "1a", 0.3055, 0, 0.7226], ["Ge", "1a", 0.8201, 0, 0.3674], ["Ge", "1b", 0.19, 0.5, 0.2172], ["Ge", "1b", 0.698, 0.5, 0.8774]]}}, "values": {"formation_energy_eV_per_atom": -0.403, "energy_above_hull_meV_per_atom": 0, "cohesive_energy_eV_per_atom": 5.72, "band_gap_eV": 0.0, "states_at_fermi_level_per_eV_per_atom": 0.32, "unenhanced_sommerfeld_coefficient_mJ_per_K2_per_mol_of_atoms": 0.74, "density_g_per_cm3": 13.98, "volume_Å3_per_atom": 15.77, "magnetic_order": "none", "formation_energy_with_spin_orbit_eV_per_atom": -0.376, "band_gap_with_spin_orbit_eV": 0.0, "states_at_fermi_level_with_spin_orbit_per_eV_per_atom": 0.32, "dimensions_of_bonding": 3, "is_polar": true, "nearest_neighbours_Å": {"Ir–Ge": 2.45, "Pt–Ge": 2.49}, "neighbours": {"Ir1": "6 Ge at 2.45 to 2.58 Å and 4 Ir (2 at 2.84 and 2 at 3.14 Å)", "Ir2 and Ir3": "6 Ge at 2.48 to 2.64 Å, 2 Ir at 2.84 to 3.14 Å and 2 Pt at 2.83 to 3.16 Å", "Pt": "6 Ge at 2.49 to 2.67 Å and 4 Ir (1 at 2.83, 1 at 2.85 and 2 at 3.16 Å)", "Ge1": "4 Ir (1 at 2.45, 1 at 2.55 and 2 at 2.61 Å) and 2 Pt at 2.52 Å", "Ge2": "4 Ir (2 at 2.48, 1 at 2.51 and 1 at 2.54 Å), 2 Pt at 2.67 Å and 2 Ge at 2.90 Å", "Ge3": "5 Ir (2 at 2.47, 1 at 2.60 and 2 at 2.64 Å), 1 Pt at 2.49 Å and 2 Ge at 2.90 Å", "Ge4": "5 Ir (3 at 2.48 and 2 at 2.58 Å) and 1 Pt at 2.63 Å"}, "shortest_distances_of_other_pairs_Å": {"Pt–Pt": 3.6}, "lowest_mixture_of_other_formulas": [{"formula": "IrGe", "space_group": "Pnma", "share_of_atoms": 0.5, "formation_energy_eV_per_atom": -0.335, "structure_is_from": "the Materials Project"}, {"formula": "IrPtGe2", "space_group": "Pmc2_1", "share_of_atoms": 0.5, "formation_energy_eV_per_atom": -0.457, "structure_is_from": "OQMD"}], "energy_above_that_mixture_meV_per_atom": -7}, "notes_on_the_results": {"notes": ["The relaxed crystal is itself among the listed phases, one from OQMD.", "No lower state came from starting with parallel spins."]}, "run_times": {"relaxation_and_ground_state": ["The learned potential PET-MAD, first guess at the structure, which DFT may not use (8 atoms): 18 s on 4 vCPUs (AMD EPYC).", "Our DFT code, r²SCAN single point, 4 runs (8 atoms): from 18 s (240 k-points, light settings) to 35 s (240 k-points, spin-polarised, light settings) on 4 vCPUs (AMD EPYC), summing to 1.8 min.", "Our DFT code, r²SCAN single point (8 atoms, 672 k-points): 17 s on 16 vCPUs (AMD EPYC).", "Our DFT code, r²SCAN relaxation, 2 runs (8 atoms): 16 s (288 k-points, 6 steps) and 27 s (672 k-points, 5 steps) on 16 vCPUs (AMD EPYC).", "Our DFT code, r²SCAN single point with band energies (8 atoms, 336 k-points, bands at 468 k-points): 29 s on 16 vCPUs (AMD EPYC).", "Our DFT code, r²SCAN single point with density of states (8 atoms, 160 k-points, 1,280-point k-mesh for the density of states): 19 s on 16 vCPUs (AMD EPYC).", "Our DFT code, r²SCAN+SOC single point with density of states (8 atoms, 160 k-points, 1,280-point k-mesh for the density of states): 59 s on 16 vCPUs (AMD EPYC).", "Together these used 53 vCPU-minutes."]}}